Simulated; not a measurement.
{"formula": "AgNiS4", "space_group": "P2/c", "property": "band gap", "method": {"name": "HSE06, without phonons or spin–orbit coupling", "program": "dft", "known_error": "In our tests HSE06 closed several narrow gaps, of up to 0.3 eV, and an optical one of 0.75 eV. A zero can also be false where the real crystal has a lower symmetry."}, "notes": ["The calculation keeps the crystal's symmetry, so it could miss a gap that needs orbitals or charges to order, or atoms to pair."], "values": {"band_gap_eV": 0.0}, "structure": {"cell": {"a": 7.715, "b": 3.974, "c": 8.444, "beta": 119.4}, "sites": [["Ag", "2e", 0, 0.0482, 0.25], ["Ni", "2b", 0.5, 0.5, 0], ["S", "4g", 0.2405, 0.4193, 0.7314], ["S", "4g", 0.3065, 0.171, 0.5518]], "relaxed_in": "r²SCAN", "starting_structure": "a calculated one from the Alexandria database"}, "ground_state": {"method": "r²SCAN", "program": "dft", "energy_above_hull_meV_per_atom": 124, "band_gap_eV": 0.0, "magnetic_order": "none"}, "run_times": {"this_property": ["HSE06 single point with band energies (12 atoms, 64 k-points, bands at 7 k-points): 32 s on 16 vCPUs (AMD EPYC).", "HSE06 single point (12 atoms, 64 k-points): 37 s on 16 vCPUs (AMD EPYC).", "Together these used 18 vCPU-minutes."]}}